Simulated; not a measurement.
{"formula": "NaBa3TaO6", "space_group": "R-3c", "property": "point defect", "of": {"defect": "W on Ta's site"}, "method": {"name": "r²SCAN supercell at one k-point, searched from several starting structures in PBEsol, relaxed in VASP, given its energies by single points in our DFT code, corrected for its size, and set against HSE06's band edges", "program": "VASP 6.6.1 for the supercells' structures, with our DFT code for their energies, our DFT code for the band edges and the permittivity, and pydefect 0.10.1 for the correction", "known_error": "Twenty donors' levels were 0.15 eV from measured ones on average, but the seven deeper than 0.1 eV were 0.4 off and the worst 1.4; formation energies were 0.5 eV off for Schottky and Frenkel pairs, nearly all in halides, and a like calculation of neutral oxygen vacancies was 0.8 eV off. All those tests but the oxygen vacancies' had VASP's energies for the supercells, and not our DFT code's. The cells weren't relaxed again in our DFT code, which would usually change the energies only slightly. A capture's relaxation and emission peak are more sensitive to that."}, "notes": ["Charges from +1 to −3 were calculated, in a supercell of 66 atoms whose images lie 10.3 Å apart. There, at one mean-value k-point, away from Γ, VASP relaxed 18 defect structures with PBEsol, and then, with r²SCAN, the best at each charge that the defect held. A relaxation stops, often at its first step in the second functional, once it is predicted to gain under 4 meV more in the first or 8 meV in the second, and that gain is counted. One that runs out of steps may have up to 50 meV left. The size correction (after Kumagai and Oba) uses a static permittivity of 15 to 22 by axis.", "Spin–orbit coupling is left out, though it is strong in the 5d shell of W, so any level or spin that involves that shell is less sure.", "The remaining notes are on the crystal's structure and ground state.", "In a wide-gap oxide of Ti, V, Nb, Ta, Mo or W, the gap in r²SCAN is typically 0 to 15% below the measured edge of absorption, by our tests."], "caution": "Some of these results are doubtful; see the notes after them.", "values": {"host_band_gap_eV": 4.92, "stable_charges": [1, 0, -1, -2], "transition_levels": [{"charges": "+1/0", "above_valence_band_eV": 3.96, "below_conduction_band_eV": 0.96}, {"charges": "0/-1", "above_valence_band_eV": 4.38, "below_conduction_band_eV": 0.55}, {"charges": "-1/-2", "above_valence_band_eV": 4.79, "below_conduction_band_eV": 0.13}], "formation_energy_with_fermi_level_at_valence_band_top_eV": {"+1": -3.6, "0": 0.36, "-1": 4.73, "-2": 9.52}, "formation_energy_with_fermi_level_in_mid_gap_eV": -1.14, "growth_for_these_energies": {"favours_the_defect": "most", "chemical_potentials_from_elements_at_0_K_eV": {"W": 0.0, "Ta": -3.15}, "in_equilibrium_with": ["elemental Na", "elemental W", "solid BaO from the Materials Project", "solid Na₂Ba₄W₂O₁₁ from the Materials Project"]}, "unpaired_electrons": {"+1": 0, "0": 1, "-1": 2, "-2": 3}, "capture_of_a_carrier": {"charge_before": 0, "captures": "hole", "zero_phonon_line_eV": 3.96, "relaxation_energy_eV": 0.95, "mean_phonon_energy_meV": 73, "huang_rhys_factor": 13.0, "classical_barrier_to_nonradiative_capture_eV": 2.4, "emission_peak_if_radiative_eV": 3.01, "emission_width_at_300_K_eV": 0.66}}, "structure": {"cell": {"a": 10.296, "c": 11.936}, "sites": [["Na", "6a", 0, 0, 0.25], ["Ba", "18e", 0.3513, 0, 0.25], ["Ta", "6b", 0, 0, 0], ["O", "36f", 0.0202, 0.1683, 0.4021]], "relaxed_in": "r²SCAN", "starting_structure": "a calculated one from the Materials Project"}, "ground_state": {"method": "r²SCAN", "program": "our DFT code", "energy_above_hull_meV_per_atom": 0, "magnetic_order": "none"}, "notes_on_the_results": {"notes": ["Aligned by the mean electrostatic potential, HSE06's valence-band top lies 0.72 eV below r²SCAN's, and its conduction-band bottom 0.35 eV above r²SCAN's, whose gap is 3.85 eV with the supercell's settings. These values leave out spin–orbit coupling, which hardly changes the ground state's gap. Unless it is said below, a deep level stays put while those edges move, so its depth changes by that edge's shift.", "The formation energies and levels are from single points in our DFT code with r²SCAN, at the same k-point, on the structures that VASP relaxed: the perfect cell's and the defect's at charges of +1, 0, −1, −2 and −3. The elements' energies are our DFT code's too, as the chemical potentials are. The structures, the spins, the orbitals that decide which states count and the relaxation that follows a capture are VASP's. So are r²SCAN's own gap and band edges above, and the energy by which the perfect crystal traps a carrier, which therefore compares only roughly with the energies here.", "At a charge of +1, it has 6 O at 1.94 Å, where Ta had 6 O at 2.01 Å. At a charge of 0, with one unpaired electron and 80% of the atoms' spin on one W, it has 6 O at 1.95 to 2.02 Å, where Ta had 6 O at 2.01 Å. At a charge of −1, with two unpaired electrons and 83% of the atoms' spin on one W, it has 6 O at 2.04 to 2.07 Å, where Ta had 6 O at 2.01 Å. At a charge of −2, with three unpaired electrons and 83% of the atoms' spin on one W, it has 6 O at 2.11 Å, where Ta had 6 O at 2.01 Å.", "At a charge of 0 the defect can capture a hole from the valence-band top, which frees 3.96 eV. The atoms then move, by 2.1 amu^½ Å in mass-weighted distance, and give 0.95 eV to phonons, so the emission peaks at 3.01 eV. Of that relaxation, 0.37 eV is the correction for the cell's size, mostly for the ions' polarisation beyond it. The motion and its forces are only those within the cell. By the forces that set off that motion, the phonons' mean energy is 73 meV, and so the Huang–Rhys factor is 13. That makes the band 0.62 eV wide at half its height in the cold, and 0.66 eV at 300 K. The two states' parabolas cross 2.4 eV up, which is the classical barrier to capture without light. Any error in HSE06's gap passes into these energies. Stiff modes rule the phonons' mean energy, so the Huang–Rhys factor is a lower bound. This isn't the light of a transition within W's own d or f shells, which wasn't calculated. The hole is taken from its band's edge, though by this method it first traps itself in this crystal, by 0.68 eV, which would lower the zero-phonon line by as much. In our tests in GaN, this method's emission peaks were 0.15 to 0.9 eV too low.", "Where W has a partly filled d or f shell, its levels are less sure, since r²SCAN misplaces such a shell. That near the conduction-band bottom, and at so high a charge, (−1/−2) may not lie in the gap at all, given the error of the correction for the cell's size.", "These numbers aren't settled, and are only for information. With the Fermi level at the valence-band top, the formation energy came out at 15.49 eV at a charge of −3.", "O₂ is taken as no richer than at 1000 K and 1 bar, and all else is at 0 K. With the Fermi level less than 3.60 eV above the valence-band top, or less than 0.19 eV below the conduction-band bottom, its energy is below zero, so it would form until it had pushed the Fermi level back.", "The level (−1/−2) lies inside r²SCAN's own conduction band, and would leave the gap if it moved with that edge to HSE06's. Each charge's spin was chosen at a k-point that splits degenerate levels, and in PBEsol unless another came close there, so a higher one may be the true one. Only the nearest neighbours are listed, so longer bonds may be left out. In such a compound of Ta, HSE06's gap may be too wide as well as too narrow, and the levels' depths err with it. The edges' error also passes into the formation energies of charged states, and of those with a shallow or localised carrier."]}, "run_times": {"this_property": ["Our DFT code, r²SCAN single point (22 atoms, 32 k-points): 14 s on 4 vCPUs (Intel Xeon).", "Our DFT code, HSE06 single point with band energies (22 atoms, 3×3×3 k-mesh, bands at 1 k-point): 92 s on 16 vCPUs (Intel Xeon).", "Our DFT code, r²SCAN single point with band energies (22 atoms, 54 k-points, bands at 4 k-points): 16 s on 4 vCPUs (Intel Xeon).", "Our DFT code, r²SCAN DFPT Γ-point phonons, permittivity and Born charges with their ground state (22 atoms, 32 k-points, further k-points of its own for the field's response): 48 s on 16 vCPUs (AMD EPYC).", "pydefect, finite-size charge corrections, 22 runs: 1 to 4 s each on 4 vCPUs, summing to 56 s.", "Our DFT code, r²SCAN single point, 6 runs (66 atoms, 1 k-point): from 11 s to 2.3 min (spin-polarised) on 4 vCPUs, summing to 7.8 min.", "Its runs, timed or not, include those on the perfect crystal, and any on an element, but not those behind its hull of competing phases."]}}